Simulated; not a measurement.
{"formula": "ZrTi2Ni2Pd2As4", "space_group": "Pm", "property": "orbital make-up of the electronic states", "method": {"name": "r²SCAN, with Löwdin's projections of the states", "program": "our DFT code", "known_error": "In our tests on 61 crystals, our DFT code and VASP agreed within 0.05 eV on a centre and 1 point on a share nine times in ten, but another choice of orbitals often changes a share by 10 to 60% of itself, and typically moves a centre by 0.1 eV, or by 0.3 for an early metal's d and 0.7 for a metal's p."}, "notes": ["Our DFT code projects the states on free atoms' orbitals, made orthogonal by Löwdin's method, and our own script averages over energy, so counts and shares are approximate.", "A shell's centre is the mean energy of the middle 80% of its filled states, over all its element's atoms, and its marks are the means around their 10% and 90% points. Its count includes its share of the bonds, so a formally empty shell has one too.", "Energies are from the Fermi level, and states are counted down to −12 eV, or −17 for Zr 4d, Ti 3d, As 4s and As 4p. A shell may have gaps between its marks, so its centre is a mean and needn't be a level. Weight in a distant band can pull a mark far out, and the centre too.", "Densities of states are of both spins, and are converged to about 5%, except beside narrow peaks and in dips. Those at the Fermi level are averaged over about 0.1 eV, so beside a steep edge they take in its tail.", "The rest of the states lies in shells that aren't named, such as most elements' outer s, or in no orbital, as between the atoms. Most metals' empty p shells aren't projected on, so their neighbours' counts and shares take in part of that weight."], "values": {"filled_shells": {"Zr 4d": {"electrons_per_atom": 3.1, "centre_eV": -3.02, "lower_mark_eV": -7.7, "upper_mark_eV": -0.7}, "Ti 3d": {"electrons_per_atom": 2.9, "centre_eV": -2.26, "lower_mark_eV": -6.2, "upper_mark_eV": -0.5}, "Ni 3d": {"electrons_per_atom": 8.9, "centre_eV": -2.3, "lower_mark_eV": -4.1, "upper_mark_eV": -1.0}, "Pd 4d": {"electrons_per_atom": 9.2, "centre_eV": -3.73, "lower_mark_eV": -5.6, "upper_mark_eV": -1.8}, "As 4s": {"electrons_per_atom": 1.6, "centre_eV": -12.15, "lower_mark_eV": -13.1, "upper_mark_eV": -7.9}, "As 4p": {"electrons_per_atom": 3.8, "centre_eV": -4.31, "lower_mark_eV": -6.4, "upper_mark_eV": -1.3}}, "states_at_the_fermi_level_per_eV_per_atom": 0.17, "mean_states_per_eV_per_atom_in_ranges_from_the_fermi_level": {"−1.5 to 0 eV": 0.64, "−0.3 to 0 eV": 0.17, "0 to 0.3 eV": 0.5, "0 to 1.5 eV": 0.71}, "shares_at_the_fermi_level_percent": {"Ti 3d": 41, "Ni 3d": 18, "As 4p": 15, "Zr 4d": 12, "Pd 4d": 9, "As 4s": 1, "the rest": 4}, "states_at_the_fermi_level_per_eV_per_atom_of_its_element": {"Zr 4d": 0.23, "Ti 3d": 0.37, "Ni 3d": 0.16, "Pd 4d": 0.082, "As 4s": 0.004, "As 4p": 0.07}}, "structure": {"cell": {"a": 6.293, "b": 3.77, "c": 7.437, "beta": 91.33}, "sites": [["Zr", "1a", 0, 0, 0], ["Ti", "1b", 0.0718, 0.5, 0.3682], ["Ti", "1b", 0.5661, 0.5, 0.4972], ["Ni", "1a", 0.3966, 0, 0.2421], ["Ni", "1b", 0.6783, 0.5, 0.129], ["Pd", "1a", 0.8833, 0, 0.6239], ["Pd", "1b", 0.1764, 0.5, 0.7487], ["As", "1a", 0.2962, 0, 0.5452], ["As", "1a", 0.7724, 0, 0.3036], ["As", "1b", 0.3042, 0.5, 0.0748], ["As", "1b", 0.7348, 0.5, 0.8153]], "relaxed_in": "r²SCAN", "starting_structure": "a calculated one from the Open Quantum Materials Database"}, "ground_state": {"method": "r²SCAN", "program": "our DFT code", "energy_above_hull_meV_per_atom": 20, "magnetic_order": "none"}, "notes_on_the_results": {"notes": ["Within 1.5 eV of the Fermi level the density of states, per eV and atom and averaged over about 0.1 eV, is highest (1.02) at +1.35 eV. Within 1.5 eV of the Fermi level it is lowest (0.15) at −0.05 eV."]}, "run_times": {"this_property": ["Our DFT code, r²SCAN single point with density of states (11 atoms, 300 k-points, 1,683-point k-mesh for the density of states): 99 s on 16 vCPUs (AMD EPYC)."]}}